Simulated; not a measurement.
{"formula": "Ba3Gd4O9", "space_group": "R32", "property": "surface energy and band edges", "of": {"face": "(0 0 0 1)", "termination": "Gd, with 3 O at 1.17 Å beneath it as cut"}, "method": {"name": "r²SCAN on a slab, with HSE06 for the band edges that are marked so", "program": "dft", "known_error": "Magnets with a gap are untested, and on ten faces of other crystals ionisation energies were on average 0.8 eV too low in r²SCAN and 0.4 eV off in HSE06, and up to 1.7 and 1.1 too low."}, "notes": ["The slab was started in the crystal's magnetic order, and no other was tried at the face.", "The band edges are the crystal's own, and leave out the face's states in the gap.", "The moments are sizes, for each element's outermost atoms, however deep those lie. Each is within a sphere whose radius is about 0.4 of its atom's shortest bond, so a change in that bond at the face changes the value by that alone.", "The cut breaks 18.2 Gd–O (2.48 Å) bonds per nm², for the two new faces together.", "The slab's atoms weren't shaken in DFT, so any distortion that orders the orbitals at the face may have been missed. In our tests with a U on six faces whose ions have a choice of orbitals, shaking lowered two surface energies, by 12 and 23%.", "The slab is bare and stoichiometric. A learned potential (PET-OMat, with Tb for Gd) chose its cut and starting positions, from which r²SCAN relaxed it, with its middle held. A reconstruction may have been missed.", "The remaining notes are on the crystal's structure and ground state.", "The gap in r²SCAN is typically 20 to 30% too narrow, by our tests.", "r²SCAN can choose the wrong magnetic order, or give one to a crystal that really has none."], "caution": "Some of these results are doubtful; see the notes after them.", "values": {"surface_energy_J_per_m2": 1.13, "ionisation_energy_eV": 2.16, "electron_affinity_eV": -1.38, "ionisation_energy_hse06_eV": 2.71, "electron_affinity_hse06_eV": -1.89, "gap_at_face_eV": 1.34, "empty_surface_states_below_conduction_bottom_eV": 2.2, "tensile_surface_stress_averaged_over_directions_N_per_m": -1.7, "outer_atoms_move_out_from_slab_middle_A": {"Gd": -0.35}, "moment_within_spheres_of_topmost_atoms_μB": {"Gd": 6.72}, "their_moment_within_spheres_in_the_crystal_μB": {"Gd": 6.83}}, "structure": {"cell": {"a": 6.166, "c": 25.814}, "sites": [["Ba", "3a", 0, 0, 0], ["Ba", "6c", 0, 0, 0.4163], ["Gd", "6c", 0, 0, 0.1557], ["Gd", "6c", 0, 0, 0.2818], ["O", "9d", 0.4266, 0, 0], ["O", "18f", 0.0134, 0.5805, 0.4438]], "relaxed_in": "r²SCAN", "starting_structure": "a calculated one, made by putting other elements into a structure from the Materials Project or the Crystallography Open Database and relaxing it with the learned potential PET-OMat", "slab": {"atoms": 48, "thickness_A": 25.8, "surface_cell": {"a": 6.17, "b": 6.17, "gamma": 120.0}}}, "ground_state": {"method": "r²SCAN", "program": "dft", "energy_above_hull_meV_per_atom": 33, "magnetic_order": "antiferromagnetic", "kind_of_order_is_decided_in_this_method": false}, "notes_on_the_results": {"notes": ["The lowest of the face's empty states lies only 0.82 eV under the vacuum level, and so may reach well outside the face.", "The remaining notes are on the crystal's structure and ground state.", "The magnetic order is undecided, since the lowest states are too close to rank with confidence.", "The gap depends on the order: in r²SCAN and on the same k-points, another state, with a net moment of 14.0 μB per formula unit, has a gap that is 0.19 eV narrower."]}, "run_times": {"this_property": ["The learned potential PET-OMat, first guess at the structure, which DFT may not use (16 atoms): 7 s on 4 vCPUs (Intel Xeon).", "The learned potential PET-OMat, screening and relaxations of candidate slabs, 3 runs (at most 96 atoms): from 80 s (1 face) to 4.9 min (14 faces) on 16 vCPUs, summing to 8.2 min.", "r²SCAN single point, 9 runs (spin-polarised, cell with vacuum): from 20 s (32 atoms, 16 k-points) to 12 min (96 atoms, 8 k-points) on 16 vCPUs (AMD EPYC), summing to 28 min.", "r²SCAN single point, 5 runs (spin-polarised): from 37 s (32 atoms, 4 k-points, cell with vacuum) to 1.8 min (32 atoms, 40 k-points) on 4 vCPUs (AMD EPYC), summing to 5.2 min.", "r²SCAN relaxation in a fixed cell, 2 runs (spin-polarised, cell with vacuum): 7 s (48 atoms, 6 k-points, 6 steps) and 9 s (96 atoms, 3 k-points, 5 steps) on one H100 GPU.", "r²SCAN relaxation in a fixed cell, 5 runs (spin-polarised, cell with vacuum): from 34 s (32 atoms, 9 k-points, 6 steps) to 11 min (160 atoms, 3 k-points, 9 steps) on 16 vCPUs (AMD EPYC), summing to 16 min.", "r²SCAN single point with band energies, 3 runs (spin-polarised, cell with vacuum): from 57 s (48 atoms, 16 k-points, bands at 8 k-points) to 19 min (160 atoms, 8 k-points, bands at 11 k-points) on 16 vCPUs (AMD EPYC), summing to 22 min.", "r²SCAN single point with band energies, 2 runs (16 atoms, bands at 1 k-point, spin-polarised): 15 s (25 k-points) and 23 s (36 k-points) on 4 vCPUs (AMD EPYC).", "HSE06 single point with band energies (16 atoms, 25 k-points, bands at 3 k-points, spin-polarised): 67 s on 16 vCPUs (AMD EPYC).", "HSE06 single point, 2 runs (32 atoms, 4 k-points, spin-polarised, cell with vacuum): 58 to 83 s each on 16 vCPUs (AMD EPYC).", "Together these used 21 vCPU-hours and 16 s of an H100.", "These runs were for 4 cuts of its faces together."]}}